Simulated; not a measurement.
{"formula": "Cs2SnBr6", "space_group": "Fm-3m", "property": "relaxed structure and ground state", "method": {"name": "PBEsol", "program": "dft", "in_general": "The crystal is relaxed with density functional theory in a plane-wave PAW code, using PBEsol, a GGA functional, with spin. DFT starts from a learned potential's guess (PET-MAD or PET-OMat) where that lies near the starting structure, and from the starting structure too where the guess goes far. A few collinear magnetic orders are tried wherever a moment survives, and the relaxation keeps the starting symmetry unless such an order lowers it. All this is at 0 K, for perfectly ordered crystals, without zero-point energy, spin–orbit coupling, a Hubbard U or long-range dispersion forces."}, "values": {"volume_Å3_per_atom": 35.12, "density_g_per_cm3": 4.54, "formation_energy_eV_per_atom": -1.261, "band_gap_eV": 1.28, "least_direct_gap_eV": 1.28, "magnetic_order": "none"}, "structure": {"cell": {"a": 10.813}, "sites": [["Cs", "8c", 0.25, 0.25, 0.25], ["Sn", "4a", 0, 0, 0], ["Br", "24e", 0.2425, 0, 0]], "relaxed_in": "PBEsol", "starting_structure": "a calculated one from the Materials Project", "before_relaxation": {"space_group": "Fm-3m", "cell": {"a": 10.986}, "sites": [["Cs", "8c", 0.25, 0.25, 0.25], ["Sn", "4a", 0, 0, 0], ["Br", "24e", 0.2394, 0, 0]]}}, "notes_on_the_results": {"notes": ["Relaxed Cs₂SnBr₆: space group Fm-3m, 9 atoms in the primitive cell, 35.12 Å³ per atom, 4.54 g/cm³", "Neighbours: Cs has 12 Br at 3.82 Å [CsBr₁₂ cuboctahedron]. Sn has 6 Br at 2.62 Å [SnBr₆ octahedron]. Br has 1 Sn at 2.62 Å and 4 Cs at 3.82 Å.", "Formation energy: −1.261 eV per atom, from bcc Cs (space group Im-3m), white Sn (space group I4_1/amd; PBEsol puts this form 26 meV per atom lower than grey Sn) and solid Br₂ (space group Cmce).", "Magnetism: no moments survive from a start with parallel spins.", "Band gap (PBEsol): 1.28 eV, direct, at Γ."]}, "run_times": {"this_calculation": ["PBEsol single point (9 atoms, 3×3×3 k-mesh, spin-polarised): 9 s on 4 vCPUs (AMD EPYC).", "PBEsol relaxation, 2 runs (9 atoms): 5 s (5×5×5 k-mesh, 2 steps) and 7 s (3×3×3 k-mesh, 5 steps) on 4 vCPUs (AMD EPYC).", "PBEsol single point with band energies, 2 runs (9 atoms, 3×3×3 k-mesh): 3 s (bands at 2 k-points) and 5 s (bands at 20 k-points) on 4 vCPUs (AMD EPYC).", "Together these used 1.9 vCPU-minutes."]}}